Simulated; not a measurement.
{"material": "amorphous Ti₆₂Hf₃₀Ta₈ oxide", "family": "optical oxide films and glasses", "design": {"base": "Ti", "second": "Hf", "second_percent": 30, "third": "Ta", "third_percent": 8, "fourth": null, "fourth_percent": 0}, "nominal_atomic_percent": {"Hf": 9.87, "O": 67.11, "Ta": 2.63, "Ti": 20.39}, "method": "One cell of this glass, which learned potentials quenched from the melt and DFT then relaxed. One cell's values scatter about the glass's. Springs kept the hot anions from pairing. So fast a quench leaves more disorder than a real glass has, and the composition may really crystallise or unmix. VASP then calculated the cells in r²SCAN+rVV10 at one k-point, without spin. A cell counts as relaxed if no force is over 0.15 eV/Å. A learned potential proposes how the ions follow a strain or a field, and directions in which it slides are pinned. That can leave one cell's modulus a fifth too high. The moduli are Voigt's averages, an upper bound. Neighbours are counted within 1.32 times the cation's usual distance to its three nearest anions, and their means are over the cations. The mean bond length averages each kind of bond's median. The formation energy is from the elements' crystals and molecules, whose runs had their own cutoff and k-meshes, with no correction. The electrons' responses are plain r²SCAN's. The spectrum is of independent electrons on a finer mesh, with the empty bands raised by HSE06's shift. Tauc's line is fitted where α is 30,000 to 200,000 per cm, and no gap is given where it ends well below the cells' lowest transitions. The index is at 633 nm, from ε∞ in a finite field, with that spectrum's dispersion.", "check_against_measurements": {"summary": "Against measurements on dense films and bulk glasses of oxides and oxynitrides, this method's mean error, and its root-mean-square error in a change, were: density 1% low and 5% (45 cases); Young's modulus 18% low and 21% (29 cases); index 1% high and 3% (34 cases); dielectric constant κ 3% low and 37% (76 cases); Tauc gap 13% low and 23% (31 cases, and 1 with no value). Over amorphous materials of all sorts, they were 1% high and 2% for 50 bond lengths, and 1% high and 13% for 53 coordination numbers. No formation energy or thermal conductivity was compared.", "properties": {"density": {"bar": "met", "least_change_taken_as_resolved": "12%"}, "Young's modulus": {"bar": "missed, with an error in a change of 21% (23% among films), against a bar of 11% and 64% for predicting no change", "least_change_taken_as_resolved": "26%"}, "refractive index": {"bar": "missed, with an error in a change of 4.1% among films, against a bar of 3.5% and 19% for predicting no change", "least_change_taken_as_resolved": "7%"}, "dielectric constant κ": {"bar": "missed, with an error in a change of 37% (45% among films), against a bar of 15% and 90% for predicting no change", "least_change_taken_as_resolved": "57%"}, "Tauc gap": {"bar": "missed, with an error in a change of 23%, against a bar of 9% and 39% for predicting no change", "least_change_taken_as_resolved": "26%"}, "mean bond length": {"bar": "missed, with an error in a change of 2.7% among films, against a bar of 2% and 22% for predicting no change", "least_change_taken_as_resolved": "4%"}, "mean coordination number": {"bar": "missed, with an error in a change of 13% (15% among films), against a bar of 10% and 69% for predicting no change", "least_change_taken_as_resolved": "17%"}}}, "atoms_in_the_cell": {"Hf": 9, "O": 68, "Ta": 4, "Ti": 20}, "density_g_per_cm3": 5.953, "youngs_modulus_gpa": 117.952, "mean_coordination": 5.848, "mean_bond_length_angstrom": 1.994, "formation_energy_ev_per_atom": -3.364, "bulk_modulus_gpa": 108.89, "shear_modulus_gpa": 44.697, "failures": [], "structure_from_the_learned_potential": {"cubic_cell_side_angstrom": 10.702, "positions_angstrom": {"Hf": [[6.018, 7.546, 5.65], [3.728, 9.435, 0.011], [8.601, 10.7, 1.67], [5.173, 3.957, 7.936], [2.926, 1.848, 8.85], [10.465, 8.925, 10.232], [3.744, 9.629, 6.947], [3.355, 8.709, 3.355], [1.562, 0.451, 1.416]], "O": [[7.05, 6.605, 7.002], [10.236, 8.691, 8.212], [4.922, 5.674, 8.915], [0.007, 5.756, 6.579], [10.169, 7.147, 0.115], [1.111, 1.145, 4.965], [6.694, 0.702, 9.443], [8.299, 4.32, 2.272], [9.36, 7.676, 6.096], [5.477, 9.074, 3.355], [10.394, 10.426, 6.381], [5.162, 1.109, 4.19], [3.34, 3.087, 4.847], [1.961, 4.965, 4.111], [5.958, 9.941, 0.863], [9.717, 4.014, 10.678], [1.042, 8.175, 5.421], [10.449, 10.185, 1.176], [5.481, 9.579, 5.967], [5.959, 2.43, 6.531], [2.907, 0.705, 10.516], [9.345, 2.207, 5.67], [1.724, 9.227, 0.137], [6.36, 7.729, 10.476], [7.59, 8.876, 5.087], [0.383, 1.939, 0.424], [4.799, 9.611, 9.024], [2.202, 7.078, 2.659], [7.295, 6.434, 4.273], [8.019, 8.575, 2.286], [2.094, 1.944, 2.673], [1.253, 5.531, 0.922], [6.983, 3.363, 4.157], [4.588, 7.644, 7.18], [0.99, 3.283, 6.156], [6.543, 4.335, 0.152], [3.641, 10.416, 2.0], [7.18, 0.314, 3.096], [1.3, 6.309, 8.666], [1.536, 9.762, 3.029], [2.72, 5.86, 6.58], [8.224, 4.235, 6.538], [10.085, 6.633, 3.313], [4.239, 7.074, 4.543], [8.495, 9.682, 10.459], [0.954, 1.518, 8.427], [7.566, 9.123, 7.951], [9.226, 1.917, 8.177], [5.004, 4.727, 6.029], [9.609, 1.466, 2.676], [3.105, 3.686, 7.943], [4.752, 2.617, 9.51], [4.051, 5.321, 0.8], [0.614, 3.987, 8.868], [6.267, 6.334, 1.863], [9.169, 5.843, 8.76], [7.727, 0.433, 6.172], [0.244, 3.839, 2.862], [4.95, 4.604, 3.562], [7.044, 3.268, 8.629], [2.946, 9.713, 5.108], [9.856, 9.459, 3.955], [3.336, 7.445, 9.981], [3.508, 0.806, 7.39], [4.164, 7.996, 1.488], [8.224, 1.824, 0.58], [5.548, 1.886, 1.29], [2.27, 8.452, 7.73]], "Ta": [[5.292, 2.967, 4.814], [6.747, 9.496, 9.558], [6.553, 2.4, 10.307], [9.593, 3.084, 1.744]], "Ti": [[10.554, 5.591, 9.903], [5.648, 5.835, 0.009], [0.047, 1.619, 6.525], [1.418, 4.64, 7.259], [3.637, 5.367, 4.83], [0.839, 5.734, 2.794], [1.661, 2.833, 4.128], [7.959, 2.481, 6.89], [6.234, 8.183, 1.818], [8.715, 5.89, 7.013], [6.853, 5.031, 3.206], [8.934, 7.96, 3.866], [10.413, 2.518, 9.49], [0.566, 7.547, 7.034], [2.83, 6.574, 0.872], [6.639, 10.563, 4.892], [8.87, 9.403, 6.661], [3.296, 6.874, 8.178], [0.889, 9.909, 4.732], [5.371, 0.482, 2.325]]}}, "structure_relaxed_by_dft": {"cubic_cell_side_angstrom": 10.687, "positions_angstrom": {"Hf": [[6.01, 7.563, 5.63], [3.722, 9.408, 0.012], [8.604, 10.648, 1.692], [5.17, 3.932, 7.92], [2.914, 1.864, 8.861], [10.46, 8.91, 10.216], [3.744, 9.624, 6.954], [3.348, 8.694, 3.359], [1.575, 0.453, 1.422]], "O": [[7.04, 6.608, 6.981], [10.23, 8.686, 8.195], [4.925, 5.651, 8.892], [0.014, 5.757, 6.567], [10.137, 7.132, 0.116], [1.107, 1.148, 4.961], [6.69, 0.695, 9.429], [8.293, 4.32, 2.257], [9.348, 7.678, 6.062], [5.47, 9.063, 3.364], [10.38, 10.414, 6.359], [5.151, 1.116, 4.183], [3.33, 3.085, 4.842], [1.961, 4.949, 4.1], [5.954, 9.92, 0.867], [9.686, 4.007, 10.65], [1.04, 8.172, 5.404], [10.456, 10.192, 1.148], [5.474, 9.588, 5.96], [5.947, 2.425, 6.524], [2.882, 0.666, 10.489], [9.328, 2.201, 5.649], [1.731, 9.145, 0.151], [6.34, 7.716, 10.48], [7.587, 8.884, 5.077], [0.386, 1.961, 0.45], [4.796, 9.584, 9.001], [2.191, 7.069, 2.661], [7.293, 6.438, 4.265], [8.001, 8.552, 2.292], [2.091, 1.948, 2.67], [1.243, 5.519, 0.923], [6.979, 3.358, 4.145], [4.58, 7.631, 7.151], [0.978, 3.281, 6.143], [6.523, 4.33, 0.15], [3.636, 10.393, 1.994], [7.169, 0.31, 3.093], [1.313, 6.286, 8.655], [1.54, 9.753, 3.023], [2.71, 5.862, 6.558], [8.2, 4.234, 6.519], [10.071, 6.62, 3.309], [4.236, 7.077, 4.534], [8.489, 9.658, 10.458], [0.938, 1.506, 8.426], [7.557, 9.095, 7.942], [9.218, 1.915, 8.144], [4.989, 4.712, 6.023], [9.594, 1.451, 2.688], [3.093, 3.694, 7.938], [4.747, 2.594, 9.494], [4.025, 5.304, 0.805], [0.606, 3.975, 8.859], [6.251, 6.313, 1.859], [9.154, 5.847, 8.721], [7.72, 0.427, 6.185], [0.235, 3.831, 2.872], [4.947, 4.61, 3.559], [7.043, 3.261, 8.62], [2.936, 9.701, 5.114], [9.841, 9.467, 3.91], [3.382, 7.418, 9.965], [3.487, 0.819, 7.397], [4.155, 7.977, 1.5], [8.221, 1.807, 0.585], [5.545, 1.886, 1.29], [2.272, 8.438, 7.729]], "Ta": [[5.279, 2.979, 4.801], [6.736, 9.485, 9.556], [6.559, 2.403, 10.3], [9.589, 3.057, 1.739]], "Ti": [[10.514, 5.581, 9.882], [5.62, 5.831, 0.006], [0.041, 1.617, 6.531], [1.42, 4.63, 7.254], [3.626, 5.371, 4.817], [0.837, 5.722, 2.784], [1.652, 2.844, 4.123], [7.942, 2.471, 6.867], [6.227, 8.159, 1.824], [8.697, 5.89, 6.972], [6.862, 5.029, 3.194], [8.942, 7.949, 3.881], [10.385, 2.51, 9.487], [0.571, 7.544, 7.016], [2.814, 6.57, 0.864], [6.63, 10.561, 4.881], [8.841, 9.405, 6.654], [3.306, 6.853, 8.162], [0.897, 9.915, 4.722], [5.353, 0.486, 2.323]]}}, "run_times": ["melt and quench on the learned potential PET-MAD-S 1.6 (with VASP's single points, to correct its pressure), 6 runs (97 to 101 atoms): 7,523 to 15,535 s each on 4 vCPUs (AMD EPYC).", "r²SCAN+rVV10 relaxation in VASP, 6 runs (97 to 101 atoms): 558 to 2,505 s each on 16 vCPUs (AMD EPYC, Intel Xeon).", "r²SCAN response to a field in VASP, 4 runs (97 to 101 atoms): 1,045 to 2,806 s each on 16 vCPUs (AMD EPYC, Intel Xeon).", "r²SCAN+rVV10 force constants in VASP, 4 runs (97 to 101 atoms): 663 to 997 s each on 16 vCPUs (AMD EPYC, Intel Xeon).", "r²SCAN+rVV10 elastic constants in VASP, 5 runs (97 to 101 atoms): 1,102 to 2,395 s each on 16 vCPUs (AMD EPYC, Intel Xeon).", "HSE06 levels in VASP, 4 runs (97 to 101 atoms): 172 to 207 s each on 16 vCPUs (AMD EPYC, Intel Xeon).", "r²SCAN optical spectrum in VASP, 4 runs (97 to 101 atoms): 664 to 835 s each on 16 vCPUs (AMD EPYC).", "r²SCAN+rVV10 elastic constants in VASP, with no result: 1,091 s on 16 vCPUs (Intel Xeon)."]}